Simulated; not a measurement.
{"formula": "MnZrTe4", "space_group": "P2/m", "property": "one free layer's structure and bands, and the energy to peel it off the crystal", "method": {"name": "r²SCAN+rVV10", "program": "dft", "known_error": "Layers with moments or a Hubbard U are all but untested against measurement, and in our tests of r²SCAN+rVV10 on others its exfoliation energies lay within the wide scatter of measurements for three crystals and 35% under the one measurement for a fourth, and of gapless layers only graphene has been compared, whose work function it put 0.3 eV too low."}, "notes": ["The layer's values leave out spin–orbit coupling.", "The free layer keeps the order of spins that it has within the crystal, and no other was tried.", "r²SCAN can give a metal moments that the real one lacks, so the layer's may be false, and so may the bands that it has with them.", "The shortest contact between the crystal's layers is Te–Te.", "The layer was relaxed with about 14 Å of vacuum between its images, keeping its symmetry, and wasn't tested for distortions or unstable vibrations. Its cell is converged to about 0.3% by its stress, with any steps made between relaxations in fixed cells.", "The space group and the ground state are the bulk crystal's, as are the sizes of the errors in the later notes, though their warnings about the method hold for the layer too.", "The remaining notes are on the crystal's structure and ground state.", "r²SCAN+rVV10 can give a metal moments that are too large, or that the real one lacks, and can choose the wrong order."], "values": {"exfoliation_energy_meV_per_Å2": 21.0, "exfoliation_energy_meV_per_atom": 93, "layer_band_gap_eV": 0.0, "layer_states_at_fermi_level_per_eV_per_atom": 0.46, "layer_work_function_eV": 5.12, "layer_magnetic_order": "ferromagnetic", "layer_net_moment_μB_per_formula_unit": 3.25, "layer_thickness_between_outermost_nuclei_Å": 3.53, "layer_strain_when_freed_percent": {"least": -1.5, "greatest": -1.1}, "layer_spacing_in_the_crystal_Å": 6.51, "shortest_contact_between_layers_Å": 3.86}, "structure": {"free_layer": {"layer_group_in_its_standard_setting": "p2/m11", "cell": {"a": 3.895, "b": 6.675, "gamma": 90.0}, "columns": ["element", "x", "y", "height_Å", "moment_within_its_sphere_μB"], "atoms": [["Mn", 0.0, 0.0, 0.0, 3.72], ["Zr", 0.5, 0.5, 0.0, 0.05], ["Te", 0.0, 0.6782, -1.766, -0.08], ["Te", 0.5, 0.1502, -1.673, -0.13], ["Te", 0.5, 0.8498, 1.673, -0.13], ["Te", 0.0, 0.3218, 1.766, -0.08]], "relaxed_in": "r²SCAN+rVV10"}, "bulk_crystal": {"cell": {"a": 6.513, "b": 3.956, "c": 6.749, "beta": 91.4}, "sites": [["Mn", "1a", 0, 0, 0], ["Zr", "1f", 0, 0.5, 0.5], ["Te", "2m", 0.2693, 0, 0.68], ["Te", "2n", 0.248, 0.5, 0.1547]], "relaxed_in": "r²SCAN+rVV10", "starting_structure": "a calculated one from the Alexandria database"}}, "ground_state": {"method": "r²SCAN+rVV10", "program": "dft", "energy_above_hull_meV_per_atom": 70, "magnetic_order": "ferromagnetic"}, "run_times": {"this_property": ["r²SCAN+rVV10 single point, 11 runs (6 atoms, spin-polarised): from 12 s (126 k-points, cell with vacuum) to 63 s (1,260 k-points) on 16 vCPUs (AMD EPYC), summing to 7.6 min.", "r²SCAN+rVV10 relaxation in a fixed cell, 4 runs (6 atoms, 126 k-points, spin-polarised, cell with vacuum): from 20 s to 22 s (both of those: 5 steps) on 16 vCPUs (AMD EPYC), summing to 84 s.", "r²SCAN+rVV10 single point with band energies (6 atoms, 126 k-points, bands at 150 k-points, spin-polarised, cell with vacuum): 26 s on 16 vCPUs (AMD EPYC).", "Together these used 2.5 vCPU-hours."]}}